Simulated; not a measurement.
{"reaction": "CHBr3 → CHBr2 + Br", "what": "Loss of Br from tribromomethane as a radical, in the gas", "about": "Each species is calculated as one uncharged molecule in vacuum, in its lowest form found, whatever its form in a real solid, liquid or vapour. Molecules are chosen to fill series, and some have never been made.", "series": ["Loss of Br from MHBr3 as a radical, in the gas", "Loss of X from CHX3 as a radical, in the gas", "Loss of Br from CBrₙH₄₋ₙ as a radical, in the gas"], "method": {"program": "The DFT code, in Gaussian basis sets, with all electrons and scalar relativity (X2C).", "structures": "Shapes, conformers and spins were searched with the learned potential OrbMol-v2. The lowest few of each spin were then relaxed in PBE0-D3(BJ), which also gave the harmonic vibrations. That used x2c-TZVPPall on C and H, and the energies' basis on other atoms.", "energies": "Single points on those structures, each with a search for lower electronic states, in x2c-TZVPPall (quadruple zeta from K on) with added diffuse functions, and with no counterpoise correction. Open shells are unrestricted, and so is a singlet where that lowers it. Each species has the spin that is lowest in ωB97M-V, which is the main method. ωB97M(2) is a double hybrid.", "CCSD(T)": "On restricted Hartree–Fock orbitals, in x2c-TZVPPall, plus MP2's change on going to x2c-QZVPPall with added diffuse functions. Hf to Hg instead have cc-pwCVTZ-PP and cc-pwCVQZ-PP, with core potentials. The valence is correlated, with any shells just under it, and the rest is frozen. It isn't extrapolated to a complete basis.", "thermal_terms": "An ideal gas at 1 bar, of rigid rotors with PBE0-D3(BJ)'s unscaled harmonic vibrations. The entropy of modes under about 100 cm⁻¹ is damped by Grimme's formula. Only one conformer counts, so entropies and free energies of floppy molecules are rough. All the methods share these terms, and the spin–orbit shift.", "charges_and_bond_orders": "Intrinsic charges and spin populations come from the DFT code's own form of intrinsic atomic orbitals, and bond orders are Wiberg–Mayer indices in similar orbitals.", "spin_orbit_coupling": "Only degenerate radicals' first-order lowering is counted, from their PBE0 orbitals, or for a free atom from the DFT code's built-in PBE atom."}, "check_against_measurements": "On 36 measured main-group bond enthalpies (nearly all to H, halogens or alkyls, and none of them to Ga or In), ωB97M-V is off by a mean of 10 kJ/mol (3.1%), and passes the marks that were set beforehand. Its changes between like molecules are 18% off, and 40 of the 40 clear ones have the right sign. The other methods' mean errors are PBE0-D3(BJ) 4.7% on 39, r²SCAN-D4 5.4% on 39, ωB97M(2) 3.3%, CCSD(T) 3.3% on 38. Cases that the two ωB97M functionals were probably fitted to don't count for those.", "check_of_the_search": "Of 139 random reactions that were searched again, with 2.5 times the effort and other random starts, 0 of 263 species and 2 of 32 saddles came out over 4 kJ/mol lower. The largest fall in a barrier was 41 kJ/mol (13%). The reaction enthalpies moved by a mean of 0.1 kJ/mol (0.04%). That leaves out 1 whose repeat hadn't ended.", "products_less_reactants": {"enthalpy_at_298_K_kJ_per_mol": {"ωB97M-V": 242.7, "PBE0-D3(BJ)": 241.3, "r²SCAN-D4": 233.3, "ωB97M(2)": 252.8, "CCSD(T)": 249.4}, "agreement": "The 5 values agree on its sign. They span 19 kJ/mol, or 8% of ωB97M-V's.", "its_parts_kJ_per_mol": {"ωB97M-V electronic energy": 264.2, "spin–orbit shift": -15.4, "PBE0-D3(BJ) zero-point energy": -9.2, "heating to 298 K": 3.2}, "PBE0-D3(BJ)_entropy_at_298_K_J_per_mol_K": 149, "ωB97M-V_Gibbs_energy_at_1_bar_kJ_per_mol": {"298 K": 198, "500 K": 168, "700 K": 137}, "D3(BJ)_dispersion's_part_of_PBE0's_value_kJ_per_mol": 7.5}, "the_broken_bond_in_PBE0-D3(BJ)": {"ligand": "Br", "distances_Å": {"C–Br": 1.92}, "bond_order": 1.0, "relaxed_force_constant_N_per_m": 240, "ligand's_intrinsic_charge_e": 0.02, "ligand's_Bader_charge_e": -0.03, "electronic_energy_to_part_the_unrelaxed_fragments_kJ_per_mol": 288, "their_relaxation_afterwards_kJ_per_mol": {"the rest": -25, "the ligand": 0}}, "ceilings_on_the_rate": {"method": "A rough ceiling, as no path was searched: the equilibrium constant, times the rate at which the two products would rejoin if every collision of hard spheres 5 Å across did so, and at most kT/h. A barrier to rejoining, a change of spin or the need to line up makes the real rate lower, perhaps by powers of ten. It's the forward rate alone, in the high-pressure limit, so a small molecule at a reactor's pressure can be far slower, and a surface far faster. The rates aren't checked against measurements, and an error of 10 kJ/mol changes one 8-fold at 300 °C. The methods share their entropies, whose error can be tenfold too, and isn't in the spread.", "200 °C": {"log10_of_the_rate_per_s": {"ωB97M-V": -9.3, "PBE0-D3(BJ)": -9.1, "r²SCAN-D4": -8.2, "ωB97M(2)": -10.4, "CCSD(T)": -10.0}, "spread_across_methods_in_powers_of_ten": 2.1, "in_ωB97M-V": {"set_by": "the products' parting", "ΔH_kJ_per_mol": 243, "log10_of_the_prefactor_of_exp(−ΔH/RT)_per_s": 17.6}}, "300 °C": {"log10_of_the_rate_per_s": {"ωB97M-V": -4.6, "PBE0-D3(BJ)": -4.5, "r²SCAN-D4": -3.7, "ωB97M(2)": -5.5, "CCSD(T)": -5.2}, "spread_across_methods_in_powers_of_ten": 1.8, "in_ωB97M-V": {"set_by": "the products' parting", "ΔH_kJ_per_mol": 243, "log10_of_the_prefactor_of_exp(−ΔH/RT)_per_s": 17.6}}, "400 °C": {"log10_of_the_rate_per_s": {"ωB97M-V": -1.3, "PBE0-D3(BJ)": -1.2, "r²SCAN-D4": -0.6, "ωB97M(2)": -2.1, "CCSD(T)": -1.8}, "spread_across_methods_in_powers_of_ten": 1.5, "in_ωB97M-V": {"set_by": "the products' parting", "ΔH_kJ_per_mol": 243, "log10_of_the_prefactor_of_exp(−ΔH/RT)_per_s": 17.5}}}, "species": [{"species": "CHBr3", "name": "tribromomethane", "formula": "CHBr3", "spin": "singlet", "starts_relaxed": {"by the learned potential": 16, "by DFT, until clearly higher": 3}, "in_PBE0-D3(BJ)": {"bonds_to_the_centre": [{"ligand": "H", "count": 1, "distances_Å": {"C–H": 1.082}, "bond_order": 0.91, "relaxed_force_constant_N_per_m": 560, "ligand's_intrinsic_charge_e": 0.24}, {"ligand": "Br", "count": 3, "distances_Å": {"C–Br": 1.92}, "bond_order": 1.0, "relaxed_force_constant_N_per_m": 240, "ligand's_intrinsic_charge_e": 0.02}], "angles_degrees": {"Br–C–Br": [112], "Br–C–H": [107]}, "centre's_charge_e": {"intrinsic": -0.31, "Bader": -0.03}, "dipole_moment_D": 0.84, "highest_filled_level_eV": -8.09, "orbital_gap_eV": 6.23, "zero_point_energy_kJ_per_mol": 47.6, "entropy_at_298_K_J_per_mol_K": 330, "strongest_harmonic_infrared_bands_[cm⁻¹,km/mol]": [[678, 200], [1165, 62], [3200, 7]], "atoms_Å": "C 0.000 0.000 0.000; H 0.269 -1.045 0.072; Br 0.125 0.491 -1.852; Br 1.247 0.982 1.080; Br -1.796 0.168 0.659"}}, {"species": "CHBr2", "name": "dibromohydridocarbon", "formula": "CHBr2", "spin": "doublet", "⟨S²⟩_in_ωB97M-V": 0.755, "starts_relaxed": {"by the learned potential": 16, "by DFT, until clearly higher": 3}, "in_PBE0-D3(BJ)": {"bonds_to_the_centre": [{"ligand": "H", "count": 1, "distances_Å": {"C–H": 1.08}, "bond_order": 0.92, "relaxed_force_constant_N_per_m": 568, "ligand's_intrinsic_charge_e": 0.22}, {"ligand": "Br", "count": 2, "distances_Å": {"C–Br": 1.847}, "bond_order": 1.17, "relaxed_force_constant_N_per_m": 308, "ligand's_intrinsic_charge_e": 0.1}], "angles_degrees": {"Br–C–Br": [120], "Br–C–H": [117]}, "centre's_charge_e": {"intrinsic": -0.41, "Bader": -0.12}, "centre's_intrinsic_spin_population": 0.85, "dipole_moment_D": 0.72, "highest_filled_level_eV": -6.32, "orbital_gap_eV": 4.01, "zero_point_energy_kJ_per_mol": 38.4, "entropy_at_298_K_J_per_mol_K": 304, "strongest_harmonic_infrared_bands_[cm⁻¹,km/mol]": [[406, 24], [631, 5], [796, 116], [1176, 58], [3234, 2]], "atoms_Å": "C 0.000 0.000 0.000; H 0.570 -0.625 -0.671; Br 0.306 1.819 -0.097; Br -0.553 -0.769 1.586"}}, {"species": "Br", "name": "bromine atom", "formula": "Br", "smiles": "[Br]", "spin": "doublet", "⟨S²⟩_in_ωB97M-V": 0.752}], "run_times": ["search over shapes, conformers and spins, with the learned potential OrbMol-v2, 2 runs (4 to 5 atoms): 16 to 22 s each on 4 vCPUs (AMD EPYC).", "PBE0-D3(BJ) relaxations and vibrations, in the DFT code, 3 runs (1 to 5 atoms): 7 to 281 s each on 4 vCPUs (AMD EPYC, Intel Xeon).", "single points in four functionals, with PBE0's charges and bond orders, in the DFT code, 3 runs (1 to 5 atoms): 12 to 70 s each on 4 vCPUs (AMD EPYC, Intel Xeon).", "CCSD(T) in a triple-zeta basis, and MP2 in a quadruple-zeta one, in the DFT code, 2 runs (4 to 5 atoms): 32 to 33 s each on 8 vCPUs (AMD EPYC).", "CCSD(T) in a triple-zeta basis, and MP2 in a quadruple-zeta one, in the DFT code (1 atoms): 4 s on 4 vCPUs (AMD EPYC).", "PBE0-D3(BJ) single points of the two unrelaxed fragments, in the DFT code (4 atoms): 6 s on 4 vCPUs (AMD EPYC)."]}